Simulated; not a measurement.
{"formula": "Rb5YbO4", "space_group": "Pmmn", "property": "magnetic ground state among collinear orders", "method": {"name": "r²SCAN", "program": "dft", "known_error": "On compounds of Ce, Yb and the actinides in our tests, it told rightly whether a magnet has a net moment or is an antiferromagnet in 29 of 41, and gave moments to 30 of 43 that have no magnetic order. Its competing phases and elements may have used any of our builds. Put on one zero, their energies agreed within 0.13 meV per atom in nine of ten, but about one magnetic run in fifty ended in another state."}, "notes": ["The moments are spins alone, and a site's is that within a sphere whose radius is about 0.4 of its atom's shortest bond.", "The values with spin–orbit coupling rest on a further run, with no atom moved and the spins started along c. All the others leave it out.", "r²SCAN binds trivalent Yb too weakly, by about 0.6 eV for each Yb atom beyond its usual error, and divalent YbCl₂ by 0.4, in our tests against measurement. It also puts Yb's filled 4f levels too high, which narrows the gap of a compound of divalent Yb or closes it.", "Beside the open 4f shell of trivalent Ce, Eu or Yb, the gap in r²SCAN usually opens at the 4f levels, and was 4 to 8 times too narrow in our tests on five oxides.", "With spin–orbit coupling a gap in r²SCAN is usually too narrow, so it needn't be nearer the real one than the gap without."], "caution": "Some of these results are doubtful; see the notes after them.", "values": {"magnetic_order": "antiferromagnetic", "kind_of_order_is_decided_in_this_method": false, "net_moment_μB_per_formula_unit": 0.0, "site_moments_μB": {"Yb": [0.94, -0.94]}, "with_spin_orbit": {"sizes_of_spin_moments_μB": {"Yb": 0.86}}, "without_it_on_the_same_k_points": {"sizes_of_spin_moments_μB": {"Yb": 0.94}}, "list_of_orders": [{"order": "the ground state's order (spins opposed in all of the Yb–Yb pairs at 6.54 Å and half at 6.77 Å)", "energy_meV_per_magnetic_atom": -53}, {"order": "spins opposed in none of the Yb–Yb pairs at 6.54 Å and half at 6.77 Å", "energy_meV_per_magnetic_atom": -43}, {"order": "spins opposed in all of the Yb–Yb pairs at 6.54 Å and all at 6.77 Å", "energy_meV_per_magnetic_atom": 0.0}, {"order": "parallel spins", "energy_meV_per_magnetic_atom": 0}]}, "structure": {"origin_choice": 2, "cell": {"a": 8.411, "b": 8.937, "c": 6.559}, "sites": [["Rb", "2a", 0.25, 0.25, 0.1608], ["Rb", "8g", 0.0154, 0.5607, 0.2599], ["Yb", "2b", 0.25, 0.75, 0.7848], ["O", "4e", 0.25, 0.5488, 0.959], ["O", "4f", 0.5345, 0.25, 0.3819]], "relaxed_in": "r²SCAN", "starting_structure": "a guess, made by putting other elements into another crystal's structure, and relaxing or resizing it with learned potentials"}, "ground_state": {"method": "r²SCAN", "program": "dft", "energy_above_hull_meV_per_atom": 6}, "notes_on_the_results": {"notes": ["By their coarse meshes of k-points, the list's energies can be several meV off.", "The magnetic order is undecided, since the states that were compared may fill their orbitals differently. The values are for the one that ends lowest. Spins are opposed in all of the Yb–Yb pairs at 6.56 Å and in half at 6.75 Å. The spins form alternating (101) layers, 5.2 Å apart. With its spins parallel, the net moment is 1.00 μB per formula unit, which counts the spin outside the spheres too.", "This is the lowest state found from seven collinear starts. The list's distances and energies, per Yb, are from rougher runs with fewer k-points, on the structure relaxed from parallel spins. With the two compared states relaxed and with the full k-points, this state lies 46 meV per Yb below parallel spins. The list leaves out further states, from 0.0 up.", "In our runs on such 4f spins, the parallel order and the best opposed one mostly lie within a few meV, so a difference this large probably comes from another filling of the 4f orbitals. So the order is in doubt.", "The ground state's band edges weren't searched for again with spin–orbit coupling, so its gap with that may be too wide."]}}